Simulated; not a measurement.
{"formula": "Li2CdSiS4", "space_group": "Pmn2_1", "property": "large polarons", "method": {"name": "r²SCAN, by Fröhlich's model and Feynman's solution of it, from the band masses, the Born charges and the vibrations at Γ", "program": "dft", "known_error": "In our tests on six simple semiconductors and halides, the electrons' coupling lay within 20% of the value that follows from measurements in five (listed by Devreese, arXiv:cond-mat/0004497) and was half of it in CuCl (whose measured phonon we took from memory), and holes, edges of d or f bands and compounds of Pb, Bi or Po weren't tested."}, "notes": ["Masses are in electron masses, at the polar phonons' energy from each band edge, and α is the Fröhlich coupling. The model leaves out short-range forces, which can trap a carrier whatever its α.", "Here k is in the reciprocal vectors of the cell that is given.", "The remaining notes are on the crystal's structure and ground state.", "The gap in r²SCAN is typically 20 to 30% too narrow, by our tests."], "values": {"electron_frohlich_coupling": 0.998, "electron_polaron_binding_meV": 42, "electron_polaron_mass_m_e": 0.37, "hole_frohlich_coupling": null, "hole_polaron_binding_meV": null, "hole_polaron_mass_m_e": null, "mean_longitudinal_polar_phonon_meV": 41}, "structure": {"cell": {"a": 7.662, "b": 6.801, "c": 6.342}, "sites": [["Li", "4b", 0.2457, 0.1702, 0], ["Cd", "2a", 0, 0.3554, 0.4998], ["Si", "2a", 0, 0.6756, 1.0006], ["S", "2a", 0, 0.3761, 0.903], ["S", "2a", 0, 0.6947, 0.3361], ["S", "4b", 0.223, 0.8282, 0.8825]], "relaxed_in": "r²SCAN", "starting_structure": "a calculated one from the Open Quantum Materials Database"}, "ground_state": {"method": "r²SCAN", "program": "dft", "energy_above_hull_meV_per_atom": 0, "magnetic_order": "none"}, "notes_on_the_results": {"notes": ["ε∞ is 4.35 and ε₀ is 7.31, and 1/ε∞ − 1/ε₀, as a mean over directions, is 0.0929. The longitudinal polar modes that screen most lie between 12 and 69 meV. One mean stands for them only roughly.", "Electrons, at Γ: the conductivity mass is 0.31, and α uses ⟨√m⟩² = 0.32. Summed over the polar modes, α is 1.00, and with a mean phonon of 42 meV the length √(ħ/2mω) is 16.8 Å. The polaron is bound by 42.1 meV, and its mass is 0.37.", "Holes, at the zone-boundary point k = (0, 0.5, 0): the conductivity mass is 0.99, and α uses ⟨√m⟩² = 1.4. Summed over the polar modes, α is 2.08, and with a mean phonon of 42 meV the length √(ħ/2mω) is 7.9 Å. The polaron is bound by 90.3 meV, and its mass is 1.5. By direction and band, the masses run from about 0.62 to 6.8 or more, so one mass stands for them only roughly. None of these numbers for the holes counts as a value, since in r²SCAN another valley at Γ, or a flat stretch of the band, lies within 0.05 eV of their edge, and the model leaves that out."]}, "run_times": {"this_property": ["r²SCAN DFPT Γ-point phonons, permittivity and Born charges with their ground state (16 atoms, 36 k-points, further k-points of its own for the field's response): 6 s on one H100 GPU.", "r²SCAN single point with band energies, 2 runs (16 atoms, 36 k-points, bands at 56 k-points): 10 s each on 16 vCPUs (AMD EPYC).", "r²SCAN single point with band energies, 2 runs (16 atoms, 36 k-points, bands at 4 k-points): 12 to 13 s each on 4 vCPUs (AMD EPYC).", "Together these used 7.0 vCPU-minutes and 6 s of an H100."]}}